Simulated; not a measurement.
{"material": "ScPd₂Ga on 4H-SiC(000-1)", "family": "contacts to silicon carbide", "design": {"semiconductor": "4H-SiC", "face": "(000-1)", "contact": "ScPd2Ga"}, "name": "ScPd₂Ga on 4H-SiC(000-1)", "semiconductor": "4H-SiC", "semiconductor_face": "(000-1)", "contact": "ScPd2Ga", "contact_structure": "relaxed from COD 1523491", "contact_space_group": "Fm-3m", "spin": "none, so any magnetic order is left out", "terminating_element": null, "segregated_element": null, "method": "Periodic cells of alternating semiconductor and contact, each with two interfaces and its own orientation of the contact, which takes the strain. The learned potential PET-MAD chose each cell's endings and arrangement. Our DFT code then relaxed all but the semiconductor's middle in r²SCAN (PAW, 480 eV). A barrier joins r²SCAN's Fermi level to the bulk's HSE06 band edges through the electrostatic potential in that middle, with spin–orbit coupling in the valence edge. It is the named face's, and the interface energy is the mean of that face's and the opposite one's. The interface energy is against the bulk semiconductor and the strained contact, whose strain energy is the learned potential's, at the chemical potentials given, which are in the middle of any range that is left free, and against the pure element for any added atoms. That with no reservoir has each cell at the potentials that favour it least, of those that the two crystals allow. A relaxation has settled once its forces are under 0.12 eV/Å and the next step promises under 0.03 eV, or once they are under 0.35 eV/Å and two steps have gained under 0.03 eV.", "check_against_measurements": {"summary": "This method failed its comparison with measurements on such contacts. Against 8 published barriers of cleanly laid or reacted contacts on bare 6H-SiC, it was 0.39 eV off (root mean square), and 0.18 eV too high on average. Seven more, on oxygen-covered 3C-SiC, were 0.71 eV too low. Over all 15, the difference between two contacts was 0.51 eV off, which is worse than the 0.41 eV of predicting none, and had the right sign in only 12 of 23 pairs that differ by 0.2 eV or more. Most compounds, and interface energies, are unchecked. The calculated gaps are 0.11 to 0.14 eV under the measured ones in Hara's thesis (Kyoto University). So these values are this method's, and aren't known to be a real contact's.", "properties": {}}, "notes": ["on this polar face the barrier is rough, as the potential's slope in the semiconductor's middle is followed in a straight line to the face", "every interface is clean and at 0 K; the search lets the outer 3 to 4 Å of each crystal mix, which for a reactive metal can take up most or all of the contact, as that may be only 11 Å thick", "the search is short and can miss the lowest arrangement, and the barriers have no image lowering or band bending", "the k-mesh is shifted to leave out the zone's centre, so states at a band's very edge aren't sampled; a negative barrier means that the Fermi level lies in the band, and its size is rough", "VASP supplied the band edges' small steps from the k-mesh to the true extrema, and the spin–orbit shift", "the search could add or remove outer atoms, so the element that meets the contact needn't be the one that usually ends this face"], "electron_barrier_eV": 1.81, "hole_barrier_eV": 1.32, "hse06_band_gap_eV": 3.14, "interface_energy_J_per_m2": 1.32, "interface_energy_with_no_reservoir_J_per_m2": 2.26, "values_are": "means over the cells", "cells_without_a_result": 0, "barrier_standard_error_eV": 0.19, "barrier_standard_error_is": "from the 0.27 eV by which such a contact's cells usually scatter", "chemical_potentials_against_the_elements_eV": {"Si": -0.36, "C": -0.36, "Sc": -1.2, "Pd": -0.6, "Ga": -1.2}, "cells": [{"contact_face": "(111)", "contact_strains_percent": [3.0, 3.0], "area_angstrom2": 73.7, "formula": "C72Ga12Pd33Sc17Si80", "electron_barrier_eV": 1.8, "hole_barrier_eV": 1.34, "interface_energy_J_per_m2": 1.37, "rough_electron_barrier_at_the_opposite_face_eV": 1.74, "k_mesh": [4, 4, 1], "largest_force_eV_per_angstrom": 0.116, "relaxation_settled": true, "thickest_mixed_layer_angstrom": 0.3, "contact_atoms": 62, "contact_atoms_over_3.6_angstrom_from_the_semiconductors": 39, "structure_from_the_learned_potential": {"lattice_angstrom": [[9.227, 0.0, 0.0], [4.614, 7.991, 0.0], [0.069, 2.296, 36.327]], "species": ["Ga", "Ga", "Ga", "Ga", "Pd", "Pd", "Pd", "Sc", "Sc", "Sc", "Sc", "Pd", "Pd", "Pd", "Pd", "Pd", "Si", "Pd", "Si", "Si", "Si", "Si", "Si", "Si", "Si", "Si", "Si", "C", "C", "C", "C", "C", "C", "C", "C", "C", "Si", "Si", "Si", "Si", "Si", "Si", "Si", "Si", "Si", "C", "C", "C", "C", "C", "C", "C", "C", "C", "Si", "Si", "Si", "Si", "Si", "Si", "Si", "Si", "Si", "C", "C", "C", "C", "C", "C", "C", "C", "C", "Si", "Si", "Si", "Si", "Si", "Si", "Si", "Si", "Si", "C", "C", "C", "C", "C", "C", "C", "C", "C", "Si", "Si", "Si", "Si", "Si", "Si", "Si", "Si", "Si", "C", "C", "C", "C", "C", "C", "C", "C", "C", "Si", "Si", "Si", "Si", "Si", "Si", "Si", "Si", "Si", "C", "C", "C", "C", "C", "C", "C", "C", "C", "Si", "Si", "Si", "Si", "Si", "Si", "Si", "Si", "Si", "C", "C", "C", "C", "C", "C", "C", "C", "C", "Si", "Si", "Si", "Si", "Si", "Si", "Si", "Si", "Si", "C", "C", "C", "C", "C", "C", "C", "C", "C", "Si", "Si", "Si", "Si", "Si", "Si", "Si", "Sc", "Sc", "Pd", "Pd", "Pd", "Pd", "Sc", "Sc", "Sc", "Pd", "Pd", "Pd", "Pd", "Ga", "Ga", "Ga", "Ga", "Pd", "Pd", "Pd", "Pd", "Sc", "Sc", "Sc", "Sc", "Pd", "Pd", "Pd", "Pd", "Ga", "Ga", "Ga", "Ga", "Pd", "Pd", "Pd", "Pd", "Sc", "Sc", "Sc", "Sc", "Pd", "Pd", "Pd", "Pd"], "cartesian_positions_angstrom": [[4.965, 2.103, -15.587], [9.672, 2.254, -15.488], [11.762, 6.058, -15.46], [7.283, 6.103, -15.188], [9.541, 7.565, -14.904], [7.349, 3.154, -14.828], [2.725, 3.397, -14.521], [4.941, 4.826, -13.539], [9.608, 4.851, -13.593], [2.665, 0.781, -13.455], [7.291, 0.616, -13.534], [5.081, 2.208, -12.876], [5.006, 7.518, -12.855], [9.651, 2.343, -12.842], [11.881, 5.93, -12.792], [7.223, 5.811, -12.445], [7.224, 3.398, -12.505], [9.442, 7.366, -12.223], [10.707, 2.657, -10.549], [4.653, 7.96, -10.521], [4.64, 2.646, -10.478], [12.281, 5.36, -10.46], [9.204, 5.409, -10.381], [7.694, 2.698, -10.348], [7.744, 7.94, -10.378], [6.181, 5.324, -10.308], [10.744, 7.973, -10.338], [3.055, 3.543, -9.905], [7.71, 0.879, -9.863], [1.558, 0.881, -9.849], [4.611, 6.209, -9.79], [9.235, 3.592, -9.782], [6.131, 3.547, -9.709], [4.623, 0.906, -9.714], [10.774, 6.216, -9.698], [7.686, 6.219, -9.638], [3.068, 3.549, -7.949], [1.545, 0.888, -7.924], [7.697, 0.884, -7.912], [4.61, 6.22, -7.888], [9.235, 3.57, -7.883], [6.145, 3.55, -7.843], [4.616, 0.894, -7.842], [10.766, 6.216, -7.833], [7.688, 6.218, -7.79], [9.232, 1.778, -7.295], [3.067, 1.786, -7.274], [4.594, 4.44, -7.269], [12.309, 7.113, -7.258], [10.776, 4.433, -7.257], [6.166, 1.77, -7.249], [6.138, 7.116, -7.246], [7.69, 4.433, -7.225], [9.232, 7.112, -7.215], [6.159, 1.775, -5.352], [7.691, 4.436, -5.34], [9.23, 7.108, -5.334], [9.23, 1.777, -5.375], [10.771, 4.435, -5.357], [12.308, 7.11, -5.356], [3.071, 1.784, -5.366], [4.604, 4.44, -5.363], [6.144, 7.112, -5.352], [7.696, 0.891, -4.724], [9.231, 3.549, -4.724], [10.77, 6.214, -4.722], [1.536, 0.894, -4.727], [3.076, 3.551, -4.721], [4.612, 6.215, -4.724], [4.612, 0.896, -4.722], [6.146, 3.552, -4.724], [7.685, 6.218, -4.718], [7.69, 0.888, -2.832], [9.227, 3.552, -2.832], [10.765, 6.215, -2.832], [1.538, 0.888, -2.832], [3.076, 3.552, -2.832], [4.614, 6.215, -2.832], [4.614, 0.888, -2.832], [6.152, 3.552, -2.832], [7.69, 6.215, -2.832], [0.0, 0.0, -2.209], [1.538, 2.664, -2.209], [3.076, 5.327, -2.209], [3.076, 0.0, -2.209], [4.614, 2.664, -2.209], [6.152, 5.327, -2.209], [6.152, 0.0, -2.209], [7.69, 2.664, -2.209], [9.227, 5.327, -2.209], [0.0, 0.0, -0.315], [1.538, 2.664, -0.315], [3.076, 5.327, -0.315], [3.076, 0.0, -0.315], [4.614, 2.664, -0.315], [6.152, 5.327, -0.315], [6.152, 0.0, -0.315], [7.69, 2.664, -0.315], [9.227, 5.327, -0.315], [7.69, 0.888, 0.315], [9.227, 3.552, 0.315], [10.765, 6.215, 0.315], [1.538, 0.888, 0.315], [3.076, 3.552, 0.315], [4.614, 6.215, 0.315], [4.614, 0.888, 0.315], [6.152, 3.552, 0.315], [7.69, 6.215, 0.315], [7.69, 0.888, 2.203], [9.227, 3.552, 2.203], [10.765, 6.215, 2.203], [1.538, 0.888, 2.203], [3.076, 3.552, 2.203], [4.614, 6.215, 2.203], [4.614, 0.888, 2.203], [6.152, 3.552, 2.203], [7.69, 6.215, 2.203], [6.152, 1.776, 2.826], [7.69, 4.44, 2.826], [9.227, 7.103, 2.826], [9.227, 1.776, 2.826], [10.765, 4.44, 2.826], [12.303, 7.103, 2.826], [3.076, 1.776, 2.826], [4.614, 4.44, 2.826], [6.152, 7.103, 2.826], [6.157, 1.774, 4.734], [7.69, 4.445, 4.72], [9.226, 7.11, 4.723], [9.222, 1.773, 4.733], [10.759, 4.432, 4.714], [12.303, 7.111, 4.717], [3.076, 1.764, 4.727], [4.62, 4.433, 4.714], [6.153, 7.111, 4.724], [7.69, 0.882, 5.39], [9.22, 3.549, 5.349], [10.771, 6.213, 5.332], [1.532, 0.891, 5.383], [3.075, 3.544, 5.328], [4.608, 6.214, 5.334], [4.62, 0.89, 5.382], [6.159, 3.55, 5.348], [7.689, 6.225, 5.348], [4.61, 6.2, 7.206], [10.766, 6.197, 7.202], [3.074, 3.534, 7.197], [7.688, 6.26, 7.246], [6.194, 3.535, 7.243], [9.183, 3.533, 7.245], [4.599, 0.887, 7.298], [1.552, 0.888, 7.3], [7.69, 0.906, 7.311], [6.159, 5.335, 7.797], [9.217, 5.332, 7.796], [4.611, 7.956, 7.895], [3.075, 5.297, 7.83], [10.768, 7.953, 7.885], [3.075, 0.01, 7.907], [4.618, 2.694, 7.861], [10.76, 2.694, 7.868], [7.688, 2.656, 7.941], [5.93, 5.28, 9.661], [9.451, 5.278, 9.659], [4.757, 7.676, 9.762], [10.632, 7.665, 9.745], [4.759, 3.121, 9.72], [10.625, 3.121, 9.731], [3.082, 4.972, 9.695], [3.07, 0.052, 10.122], [7.696, 2.71, 10.288], [12.307, 6.708, 11.202], [7.689, 5.383, 11.232], [0.902, 1.386, 11.258], [5.252, 1.377, 11.218], [3.083, 3.217, 12.095], [5.445, 6.636, 12.312], [9.918, 6.641, 12.268], [9.402, 3.722, 12.67], [6.023, 3.706, 12.65], [7.702, 1.002, 12.743], [3.063, 0.248, 13.045], [12.269, 5.687, 13.758], [5.263, 1.477, 13.78], [10.095, 1.494, 13.912], [7.689, 5.6, 13.83], [7.718, 2.936, 14.741], [9.89, 7.015, 14.901], [3.065, 2.757, 14.835], [5.519, 7.023, 14.979], [5.33, 4.292, 15.226], [3.052, 0.286, 15.949], [10.036, 4.269, 15.307], [7.68, 0.305, 15.392], [9.838, 1.69, 16.593], [12.315, 5.672, 16.351], [5.483, 1.708, 16.288], [7.778, 5.427, 16.334], [7.54, 3.0, 17.311], [9.959, 6.867, 17.421], [2.802, 3.123, 17.398], [5.055, 7.121, 17.5], [5.135, 4.411, 18.031], [2.463, 0.584, 18.581], [9.727, 4.199, 18.236], [7.439, 0.489, 18.237], [12.034, 5.734, 19.124], [9.555, 1.758, 19.596], [7.418, 5.792, 18.897], [4.984, 1.715, 18.866], [7.223, 3.058, 19.9], [9.553, 7.173, 20.002], [2.687, 3.15, 20.088], [5.088, 6.978, 20.11]]}, "structure_relaxed_in_r2scan": {"lattice_angstrom": [[9.227, 0.0, 0.0], [4.614, 7.991, 0.0], [0.082, 2.314, 36.295]], "species": ["Ga", "Ga", "Ga", "Ga", "Pd", "Pd", "Pd", "Sc", "Sc", "Sc", "Sc", "Pd", "Pd", "Pd", "Pd", "Pd", "Si", "Pd", "Si", "Si", "Si", "Si", "Si", "Si", "Si", "Si", "Si", "C", "C", "C", "C", "C", "C", "C", "C", "C", "Si", "Si", "Si", "Si", "Si", "Si", "Si", "Si", "Si", "C", "C", "C", "C", "C", "C", "C", "C", "C", "Si", "Si", "Si", "Si", "Si", "Si", "Si", "Si", "Si", "C", "C", "C", "C", "C", "C", "C", "C", "C", "Si", "Si", "Si", "Si", "Si", "Si", "Si", "Si", "Si", "C", "C", "C", "C", "C", "C", "C", "C", "C", "Si", "Si", "Si", "Si", "Si", "Si", "Si", "Si", "Si", "C", "C", "C", "C", "C", "C", "C", "C", "C", "Si", "Si", "Si", "Si", "Si", "Si", "Si", "Si", "Si", "C", "C", "C", "C", "C", "C", "C", "C", "C", "Si", "Si", "Si", "Si", "Si", "Si", "Si", "Si", "Si", "C", "C", "C", "C", "C", "C", "C", "C", "C", "Si", "Si", "Si", "Si", "Si", "Si", "Si", "Si", "Si", "C", "C", "C", "C", "C", "C", "C", "C", "C", "Si", "Si", "Si", "Si", "Si", "Si", "Si", "Sc", "Sc", "Pd", "Pd", "Pd", "Pd", "Sc", "Sc", "Sc", "Pd", "Pd", "Pd", "Pd", "Ga", "Ga", "Ga", "Ga", "Pd", "Pd", "Pd", "Pd", "Sc", "Sc", "Sc", "Sc", "Pd", "Pd", "Pd", "Pd", "Ga", "Ga", "Ga", "Ga", "Pd", "Pd", "Pd", "Pd", "Sc", "Sc", "Sc", "Sc", "Pd", "Pd", "Pd", "Pd"], "cartesian_positions_angstrom": [[4.993, 2.136, -15.552], [9.657, 2.215, -15.474], [11.768, 6.084, -15.441], [7.295, 6.114, -15.16], [9.556, 7.599, -14.865], [7.398, 3.22, -14.779], [2.721, 3.412, -14.504], [4.934, 4.82, -13.538], [9.635, 4.868, -13.531], [2.668, 0.771, -13.442], [7.294, 0.638, -13.555], [5.075, 2.214, -12.872], [5.011, 7.528, -12.849], [9.695, 2.337, -12.811], [11.888, 5.944, -12.81], [7.202, 5.788, -12.456], [7.209, 3.398, -12.474], [9.413, 7.382, -12.215], [10.703, 2.661, -10.538], [4.648, 7.967, -10.519], [4.639, 2.643, -10.47], [12.274, 5.358, -10.484], [9.186, 5.403, -10.402], [7.68, 2.699, -10.326], [7.738, 7.928, -10.373], [6.181, 5.319, -10.317], [10.742, 7.972, -10.357], [3.054, 3.546, -9.906], [7.706, 0.876, -9.853], [1.559, 0.879, -9.845], [4.607, 6.206, -9.795], [9.225, 3.592, -9.773], [6.124, 3.549, -9.697], [4.617, 0.902, -9.714], [10.764, 6.21, -9.711], [7.676, 6.213, -9.626], [3.066, 3.551, -7.949], [1.545, 0.886, -7.917], [7.697, 0.88, -7.905], [4.607, 6.217, -7.89], [9.231, 3.573, -7.882], [6.136, 3.549, -7.839], [4.611, 0.889, -7.844], [10.76, 6.213, -7.847], [7.685, 6.216, -7.791], [9.231, 1.781, -7.287], [3.068, 1.786, -7.271], [4.591, 4.441, -7.258], [12.303, 7.108, -7.252], [10.773, 4.436, -7.252], [6.163, 1.764, -7.245], [6.136, 7.112, -7.24], [7.685, 4.431, -7.221], [9.231, 7.108, -7.209], [6.159, 1.773, -5.352], [7.691, 4.432, -5.342], [9.227, 7.104, -5.335], [9.226, 1.773, -5.37], [10.768, 4.437, -5.357], [12.308, 7.107, -5.354], [3.071, 1.781, -5.366], [4.601, 4.438, -5.359], [6.143, 7.112, -5.352], [7.691, 0.888, -4.72], [9.231, 3.546, -4.723], [10.769, 6.216, -4.719], [1.537, 0.894, -4.726], [3.071, 3.549, -4.721], [4.613, 6.213, -4.721], [4.613, 0.893, -4.722], [6.146, 3.552, -4.722], [7.682, 6.214, -4.716], [7.69, 0.888, -2.832], [9.227, 3.552, -2.832], [10.765, 6.215, -2.832], [1.538, 0.888, -2.832], [3.076, 3.552, -2.832], [4.614, 6.215, -2.832], [4.614, 0.888, -2.832], [6.152, 3.552, -2.832], [7.69, 6.215, -2.832], [0.0, 0.0, -2.209], [1.538, 2.664, -2.209], [3.076, 5.327, -2.209], [3.076, 0.0, -2.209], [4.614, 2.664, -2.209], [6.152, 5.327, -2.209], [6.152, 0.0, -2.209], [7.69, 2.664, -2.209], [9.227, 5.327, -2.209], [0.0, 0.0, -0.315], [1.538, 2.664, -0.315], [3.076, 5.327, -0.315], [3.076, 0.0, -0.315], [4.614, 2.664, -0.315], [6.152, 5.327, -0.315], [6.152, 0.0, -0.315], [7.69, 2.664, -0.315], [9.227, 5.327, -0.315], [7.69, 0.888, 0.315], [9.227, 3.552, 0.315], [10.765, 6.215, 0.315], [1.538, 0.888, 0.315], [3.076, 3.552, 0.315], [4.614, 6.215, 0.315], [4.614, 0.888, 0.315], [6.152, 3.552, 0.315], [7.69, 6.215, 0.315], [7.69, 0.888, 2.203], [9.227, 3.552, 2.203], [10.765, 6.215, 2.203], [1.538, 0.888, 2.203], [3.076, 3.552, 2.203], [4.614, 6.215, 2.203], [4.614, 0.888, 2.203], [6.152, 3.552, 2.203], [7.69, 6.215, 2.203], [6.152, 1.776, 2.826], [7.69, 4.44, 2.826], [9.227, 7.103, 2.826], [9.227, 1.776, 2.826], [10.765, 4.44, 2.826], [12.303, 7.103, 2.826], [3.076, 1.776, 2.826], [4.614, 4.44, 2.826], [6.152, 7.103, 2.826], [6.157, 1.776, 4.735], [7.689, 4.448, 4.719], [9.226, 7.106, 4.726], [9.222, 1.776, 4.734], [10.759, 4.433, 4.712], [12.302, 7.113, 4.72], [3.076, 1.76, 4.726], [4.618, 4.434, 4.713], [6.151, 7.106, 4.727], [7.69, 0.884, 5.387], [9.22, 3.557, 5.34], [10.772, 6.212, 5.339], [1.529, 0.887, 5.384], [3.074, 3.541, 5.314], [4.604, 6.214, 5.341], [4.622, 0.886, 5.383], [6.157, 3.557, 5.339], [7.688, 6.224, 5.356], [4.603, 6.2, 7.217], [10.771, 6.199, 7.213], [3.075, 3.522, 7.174], [7.688, 6.272, 7.254], [6.193, 3.544, 7.234], [9.182, 3.542, 7.236], [4.603, 0.886, 7.303], [1.548, 0.889, 7.304], [7.691, 0.924, 7.31], [6.154, 5.349, 7.816], [9.22, 5.346, 7.814], [4.604, 7.958, 7.908], [3.072, 5.276, 7.825], [10.778, 7.955, 7.902], [3.074, 0.02, 7.906], [4.624, 2.694, 7.842], [10.752, 2.697, 7.852], [7.687, 2.674, 7.932], [5.983, 5.249, 9.677], [9.387, 5.244, 9.675], [4.647, 7.771, 9.777], [10.747, 7.768, 9.766], [4.82, 3.117, 9.695], [10.548, 3.113, 9.71], [3.061, 4.827, 9.657], [3.064, 0.074, 10.132], [7.694, 2.781, 10.322], [12.318, 6.528, 11.199], [7.683, 5.498, 11.269], [0.927, 1.399, 11.268], [5.221, 1.394, 11.226], [3.097, 3.21, 12.063], [5.41, 6.707, 12.335], [9.958, 6.702, 12.278], [9.368, 3.731, 12.655], [6.018, 3.74, 12.621], [7.704, 0.914, 12.625], [3.083, 0.23, 13.0], [12.27, 5.653, 13.782], [5.274, 1.488, 13.76], [10.098, 1.479, 13.88], [7.691, 5.581, 13.805], [7.682, 2.855, 14.682], [9.907, 6.943, 14.893], [3.043, 2.817, 14.801], [5.487, 6.963, 14.976], [5.342, 4.223, 15.233], [3.04, 0.28, 15.911], [9.97, 4.204, 15.305], [7.682, 0.268, 15.371], [9.882, 1.625, 16.552], [12.239, 5.569, 16.345], [5.473, 1.616, 16.281], [7.708, 5.428, 16.311], [7.551, 2.977, 17.283], [9.914, 6.949, 17.422], [2.815, 3.062, 17.387], [5.058, 7.096, 17.478], [5.132, 4.422, 18.02], [2.528, 0.565, 18.571], [9.768, 4.289, 18.139], [7.442, 0.496, 18.268], [12.045, 5.729, 19.108], [9.59, 1.791, 19.555], [7.411, 5.796, 18.895], [5.015, 1.735, 18.894], [7.262, 3.131, 19.874], [9.636, 7.122, 19.986], [2.698, 3.155, 20.057], [5.085, 7.02, 20.061]]}}, {"contact_face": "(111)", "contact_strains_percent": [4.9, 4.9], "area_angstrom2": 57.4, "formula": "C56Ga9Pd24Sc12Si63", "electron_barrier_eV": 1.83, "hole_barrier_eV": 1.31, "interface_energy_J_per_m2": 1.27, "rough_electron_barrier_at_the_opposite_face_eV": 1.63, "k_mesh": [4, 4, 1], "largest_force_eV_per_angstrom": 0.111, "relaxation_settled": true, "thickest_mixed_layer_angstrom": 0.0, "contact_atoms": 45, "contact_atoms_over_3.6_angstrom_from_the_semiconductors": 27, "structure_from_the_learned_potential": {"lattice_angstrom": [[6.152, 5.327, 0.0], [-7.689, 2.664, 0.0], [0.55, 1.327, 35.665]], "species": ["Ga", "Ga", "Ga", "Pd", "Pd", "Sc", "Sc", "Sc", "Pd", "Pd", "Pd", "Si", "Pd", "Si", "Si", "Si", "Si", "Si", "Si", "Si", "Si", "C", "C", "C", "C", "C", "C", "C", "Si", "Si", "Si", "Si", "Si", "Si", "Si", "C", "C", "C", "C", "C", "C", "C", "Si", "Si", "Si", "Si", "Si", "Si", "Si", "C", "C", "C", "C", "C", "C", "C", "Si", "Si", "Si", "Si", "Si", "Si", "Si", "C", "C", "C", "C", "C", "C", "C", "Si", "Si", "Si", "Si", "Si", "Si", "Si", "C", "C", "C", "C", "C", "C", "C", "Si", "Si", "Si", "Si", "Si", "Si", "Si", "C", "C", "C", "C", "C", "C", "C", "Si", "Si", "Si", "Si", "Si", "Si", "Si", "C", "C", "C", "C", "C", "C", "C", "Si", "Si", "Si", "Si", "Si", "Si", "Si", "C", "C", "C", "C", "C", "C", "C", "Si", "Si", "Si", "Si", "Si", "Pd", "Sc", "Pd", "Pd", "Sc", "Sc", "Pd", "Pd", "Pd", "Ga", "Ga", "Ga", "Pd", "Pd", "Pd", "Sc", "Sc", "Sc", "Pd", "Pd", "Pd", "Ga", "Ga", "Ga", "Pd", "Pd", "Pd", "Sc", "Sc", "Sc", "Pd", "Pd", "Pd"], "cartesian_positions_angstrom": [[2.8, 5.082, -15.552], [-6.37, 3.461, -15.394], [-1.853, 3.969, -15.234], [-4.064, 2.33, -14.885], [0.878, 3.403, -14.79], [-4.344, 5.098, -13.6], [-0.011, 5.995, -13.668], [-1.169, 1.308, -13.569], [2.65, 5.26, -12.974], [-6.325, 3.13, -12.727], [-1.761, 3.8, -12.593], [-3.768, 2.355, -12.548], [-2.419, 6.67, -12.582], [0.754, 3.632, -12.408], [3.056, 5.33, -10.529], [-1.526, 7.964, -10.523], [-3.033, 5.35, -10.472], [-1.56, 2.729, -10.372], [-4.591, 2.651, -10.353], [0.014, 5.256, -10.365], [1.505, 2.692, -10.342], [-1.536, 0.901, -9.887], [-6.158, 3.554, -9.803], [3.086, 3.559, -9.818], [-1.506, 6.213, -9.775], [1.537, 6.189, -9.762], [-3.087, 3.593, -9.714], [-0.02, 3.532, -9.642], [-1.539, 0.891, -7.938], [3.081, 3.557, -7.903], [-6.158, 3.551, -7.883], [-1.526, 6.217, -7.877], [1.543, 6.205, -7.874], [-3.079, 3.57, -7.847], [-0.007, 3.549, -7.798], [4.617, 4.448, -7.287], [-3.069, 1.775, -7.27], [-4.626, 4.45, -7.255], [0.008, 7.107, -7.258], [-0.01, 1.757, -7.252], [1.549, 4.437, -7.238], [-1.544, 4.454, -7.22], [-0.006, 1.767, -5.354], [1.546, 4.441, -5.347], [-4.619, 4.446, -5.356], [4.614, 4.446, -5.371], [-3.071, 1.776, -5.363], [-1.541, 4.448, -5.337], [0.003, 7.106, -5.356], [-6.153, 3.553, -4.722], [3.082, 3.555, -4.722], [-3.08, 3.552, -4.724], [-1.539, 6.226, -4.722], [-1.541, 0.886, -4.723], [0.001, 3.549, -4.723], [1.541, 6.219, -4.724], [-6.152, 3.552, -2.832], [3.076, 3.552, -2.832], [-3.076, 3.552, -2.832], [-1.538, 6.215, -2.832], [-1.538, 0.888, -2.832], [0.0, 3.552, -2.832], [1.538, 6.215, -2.832], [-4.614, 2.664, -2.209], [-3.076, 5.327, -2.209], [-1.538, 2.664, -2.209], [0.0, 5.327, -2.209], [0.0, 0.0, -2.209], [1.538, 2.664, -2.209], [3.076, 5.327, -2.209], [-4.614, 2.664, -0.315], [-3.076, 5.327, -0.315], [-1.538, 2.664, -0.315], [0.0, 5.327, -0.315], [0.0, 0.0, -0.315], [1.538, 2.664, -0.315], [3.076, 5.327, -0.315], [-6.152, 3.552, 0.315], [3.076, 3.552, 0.315], [-3.076, 3.552, 0.315], [-1.538, 6.215, 0.315], [-1.538, 0.888, 0.315], [0.0, 3.552, 0.315], [1.538, 6.215, 0.315], [-6.152, 3.552, 2.203], [3.076, 3.552, 2.203], [-3.076, 3.552, 2.203], [-1.538, 6.215, 2.203], [-1.538, 0.888, 2.203], [0.0, 3.552, 2.203], [1.538, 6.215, 2.203], [0.0, 1.776, 2.826], [1.538, 4.44, 2.826], [-4.614, 4.44, 2.826], [4.614, 4.44, 2.826], [-3.076, 1.776, 2.826], [-1.538, 4.44, 2.826], [0.0, 7.103, 2.826], [-0.011, 1.78, 4.725], [1.536, 4.429, 4.729], [-4.606, 4.444, 4.724], [4.607, 4.45, 4.727], [-3.074, 1.782, 4.73], [-1.534, 4.431, 4.728], [0.004, 7.097, 4.708], [-6.152, 3.552, 5.304], [3.073, 3.553, 5.38], [-3.074, 3.558, 5.378], [-1.54, 6.212, 5.316], [-1.548, 0.896, 5.37], [0.004, 3.549, 5.39], [1.544, 6.202, 5.35], [-6.175, 3.533, 7.168], [-1.546, 6.244, 7.186], [1.549, 6.194, 7.234], [3.074, 3.544, 7.282], [-3.049, 3.55, 7.293], [-1.531, 0.92, 7.296], [-0.014, 3.534, 7.314], [-0.004, 0.001, 7.771], [-4.632, 2.648, 7.771], [-0.017, 5.354, 7.843], [-3.054, 5.349, 7.868], [1.554, 2.607, 7.888], [-1.543, 2.676, 7.941], [3.082, 5.329, 7.928], [-5.017, 2.57, 9.58], [-0.137, 5.803, 9.682], [-2.946, 5.752, 9.722], [1.539, 2.089, 9.765], [3.305, 5.164, 9.854], [-1.469, 7.873, 9.949], [-1.429, 2.732, 10.171], [1.017, 4.132, 10.831], [-3.882, 3.927, 11.075], [1.454, 6.641, 11.944], [3.397, 3.639, 12.085], [-1.817, 0.844, 12.018], [1.029, 1.55, 12.109], [-1.468, 5.315, 11.714], [-1.499, 7.409, 13.351], [-2.569, 3.246, 13.131], [0.59, 3.981, 13.231], [0.75, 6.321, 14.471], [-3.289, 5.556, 14.374], [-0.6, 2.026, 14.333], [-5.576, 3.861, 14.59], [3.488, 5.63, 14.788], [-1.081, 4.746, 15.47], [1.648, 3.624, 15.538], [-3.164, 2.76, 15.58], [-1.62, 7.716, 16.05], [0.87, 7.164, 16.814], [-3.692, 6.145, 16.797], [-0.452, 2.219, 16.829], [-5.745, 4.334, 17.697], [3.653, 6.086, 17.599], [-1.188, 5.681, 17.957], [1.4, 4.487, 18.133], [-3.071, 3.553, 18.166], [-1.674, 8.12, 19.079], [0.928, 7.198, 19.305], [-3.807, 6.257, 19.341], [-0.566, 2.966, 19.34]]}, "structure_relaxed_in_r2scan": {"lattice_angstrom": [[6.152, 5.327, 0.0], [-7.689, 2.664, 0.0], [0.506, 1.419, 35.634]], "species": ["Ga", "Ga", "Ga", "Pd", "Pd", "Sc", "Sc", "Sc", "Pd", "Pd", "Pd", "Si", "Pd", "Si", "Si", "Si", "Si", "Si", "Si", "Si", "Si", "C", "C", "C", "C", "C", "C", "C", "Si", "Si", "Si", "Si", "Si", "Si", "Si", "C", "C", "C", "C", "C", "C", "C", "Si", "Si", "Si", "Si", "Si", "Si", "Si", "C", "C", "C", "C", "C", "C", "C", "Si", "Si", "Si", "Si", "Si", "Si", "Si", "C", "C", "C", "C", "C", "C", "C", "Si", "Si", "Si", "Si", "Si", "Si", "Si", "C", "C", "C", "C", "C", "C", "C", "Si", "Si", "Si", "Si", "Si", "Si", "Si", "C", "C", "C", "C", "C", "C", "C", "Si", "Si", "Si", "Si", "Si", "Si", "Si", "C", "C", "C", "C", "C", "C", "C", "Si", "Si", "Si", "Si", "Si", "Si", "Si", "C", "C", "C", "C", "C", "C", "C", "Si", "Si", "Si", "Si", "Si", "Pd", "Sc", "Pd", "Pd", "Sc", "Sc", "Pd", "Pd", "Pd", "Ga", "Ga", "Ga", "Pd", "Pd", "Pd", "Sc", "Sc", "Sc", "Pd", "Pd", "Pd", "Ga", "Ga", "Ga", "Pd", "Pd", "Pd", "Sc", "Sc", "Sc", "Pd", "Pd", "Pd"], "cartesian_positions_angstrom": [[2.839, 5.026, -15.516], [-6.445, 3.498, -15.345], [-1.88, 3.927, -15.242], [-4.29, 2.285, -14.852], [0.862, 3.393, -14.746], [-4.279, 5.09, -13.684], [-0.07, 5.944, -13.664], [-1.214, 1.294, -13.576], [2.633, 5.274, -12.933], [-6.307, 3.107, -12.706], [-1.727, 3.758, -12.601], [-3.779, 2.389, -12.576], [-2.403, 6.688, -12.54], [0.767, 3.565, -12.402], [3.068, 5.328, -10.518], [-1.517, 7.969, -10.511], [-3.044, 5.347, -10.467], [-1.544, 2.729, -10.4], [-4.594, 2.662, -10.357], [0.02, 5.274, -10.366], [1.512, 2.691, -10.332], [-1.531, 0.904, -9.875], [-6.153, 3.558, -9.786], [3.086, 3.562, -9.802], [-1.505, 6.209, -9.768], [1.542, 6.202, -9.772], [-3.083, 3.587, -9.726], [-0.015, 3.544, -9.649], [-1.534, 0.896, -7.93], [3.083, 3.558, -7.895], [-6.153, 3.556, -7.874], [-1.526, 6.219, -7.875], [1.541, 6.211, -7.877], [-3.076, 3.573, -7.854], [-0.004, 3.556, -7.806], [4.618, 4.452, -7.278], [-3.067, 1.779, -7.27], [-4.619, 4.452, -7.247], [0.008, 7.109, -7.251], [-0.005, 1.766, -7.247], [1.55, 4.443, -7.237], [-1.541, 4.454, -7.219], [-0.002, 1.769, -5.352], [1.546, 4.444, -5.347], [-4.616, 4.446, -5.352], [4.616, 4.447, -5.366], [-3.071, 1.776, -5.363], [-1.541, 4.447, -5.339], [0.004, 7.106, -5.353], [-6.151, 3.553, -4.721], [3.082, 3.555, -4.723], [-3.078, 3.551, -4.723], [-1.538, 6.223, -4.722], [-1.539, 0.889, -4.724], [0.002, 3.551, -4.723], [1.541, 6.22, -4.723], [-6.152, 3.552, -2.832], [3.076, 3.552, -2.832], [-3.076, 3.552, -2.832], [-1.538, 6.215, -2.832], [-1.538, 0.888, -2.832], [0.0, 3.552, -2.832], [1.538, 6.215, -2.832], [-4.614, 2.664, -2.209], [-3.076, 5.327, -2.209], [-1.538, 2.664, -2.209], [0.0, 5.327, -2.209], [0.0, 0.0, -2.209], [1.538, 2.664, -2.209], [3.076, 5.327, -2.209], [-4.614, 2.664, -0.315], [-3.076, 5.327, -0.315], [-1.538, 2.664, -0.315], [0.0, 5.327, -0.315], [0.0, 0.0, -0.315], [1.538, 2.664, -0.315], [3.076, 5.327, -0.315], [-6.152, 3.552, 0.315], [3.076, 3.552, 0.315], [-3.076, 3.552, 0.315], [-1.538, 6.215, 0.315], [-1.538, 0.888, 0.315], [0.0, 3.552, 0.315], [1.538, 6.215, 0.315], [-6.152, 3.552, 2.203], [3.076, 3.552, 2.203], [-3.076, 3.552, 2.203], [-1.538, 6.215, 2.203], [-1.538, 0.888, 2.203], [0.0, 3.552, 2.203], [1.538, 6.215, 2.203], [0.0, 1.776, 2.826], [1.538, 4.44, 2.826], [-4.614, 4.44, 2.826], [4.614, 4.44, 2.826], [-3.076, 1.776, 2.826], [-1.538, 4.44, 2.826], [0.0, 7.103, 2.826], [-0.01, 1.782, 4.724], [1.537, 4.431, 4.73], [-4.605, 4.443, 4.723], [4.61, 4.449, 4.726], [-3.072, 1.783, 4.73], [-1.534, 4.432, 4.729], [0.005, 7.098, 4.709], [-6.153, 3.553, 5.302], [3.075, 3.553, 5.376], [-3.074, 3.56, 5.376], [-1.536, 6.214, 5.319], [-1.546, 0.894, 5.366], [0.007, 3.552, 5.392], [1.546, 6.203, 5.35], [-6.167, 3.539, 7.16], [-1.541, 6.242, 7.186], [1.55, 6.204, 7.234], [3.079, 3.546, 7.278], [-3.049, 3.556, 7.293], [-1.531, 0.922, 7.287], [-0.013, 3.539, 7.322], [0.0, 0.004, 7.77], [-4.631, 2.657, 7.773], [-0.014, 5.363, 7.862], [-3.047, 5.358, 7.876], [1.559, 2.61, 7.891], [-1.545, 2.676, 7.93], [3.085, 5.333, 7.926], [-5.001, 2.598, 9.58], [-0.143, 5.844, 9.691], [-2.935, 5.762, 9.722], [1.501, 2.07, 9.751], [3.288, 5.167, 9.832], [-1.453, 7.923, 9.926], [-1.436, 2.73, 10.154], [1.025, 4.139, 10.803], [-3.861, 3.906, 11.092], [1.449, 6.632, 11.928], [3.391, 3.662, 12.027], [-1.848, 0.862, 11.999], [1.036, 1.596, 12.105], [-1.453, 5.3, 11.688], [-1.506, 7.429, 13.312], [-2.566, 3.224, 13.137], [0.527, 3.945, 13.195], [0.792, 6.304, 14.43], [-3.309, 5.54, 14.298], [-0.62, 1.987, 14.327], [-5.569, 3.851, 14.597], [3.478, 5.601, 14.794], [-1.087, 4.753, 15.449], [1.588, 3.641, 15.528], [-3.138, 2.773, 15.594], [-1.624, 7.672, 16.005], [0.879, 7.165, 16.782], [-3.727, 6.061, 16.733], [-0.427, 2.196, 16.81], [-5.706, 4.347, 17.727], [3.624, 6.074, 17.591], [-1.192, 5.67, 17.911], [1.398, 4.488, 18.114], [-3.042, 3.518, 18.187], [-1.695, 8.14, 19.074], [0.92, 7.125, 19.258], [-3.798, 6.231, 19.263], [-0.553, 2.972, 19.274]]}}], "notes_on_the_results": {"notes": ["the search could add or remove atoms at the chemical potentials given, as if from a reservoir, and the interface energy includes what that gained; had the two crystals been their only source, with pure elements left over, the same cells would give 2.26 J/m², or less if those elements reacted in turn"]}, "run_times": ["structure search with the learned potential PET-MAD, 2 runs (164 to 214 atoms): 893 to 1,087 s each on 16 vCPUs (AMD EPYC).", "r²SCAN relaxation in our DFT code, 2 runs (164 to 214 atoms): 193 to 267 s each on 16 vCPUs (AMD EPYC).", "r²SCAN single point in our DFT code (214 atoms): 1,655 s on 16 vCPUs (AMD EPYC).", "r²SCAN single point in our DFT code (164 atoms): 184 s on 16 vCPUs (Intel Xeon)."]}